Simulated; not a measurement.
{"formula": "Li3Bi", "space_group": "Fm-3m", "property": "lattice thermal conductivity", "of": {"temperature_K": 600}, "method": {"name": "the phonons' Boltzmann equation with three-phonon, four-phonon and isotope scattering, and wave-like tunnelling between branches, on forces from r²SCAN", "program": "The DFT code, phono3py 4.13 and FourPhonon 1.3, with our own scripts for the force constants", "known_error": "In our tests near 300 K, some in PBEsol, crystals that were too anharmonic for this method or had imaginary modes came out at 0.3 to 4 times the measured value."}, "notes": ["An element's sites are numbered in the order in which the structure lists them.", "Wavevectors q are in the reciprocal axes of the conventional cell.", "The vibrations are calculated without spin–orbit coupling, which can shift them with such heavy atoms.", "The remaining notes are on the crystal's structure and ground state.", "A real form can lie above another if it is made at high pressure or temperature. DFT can also misrank two forms, as r²SCAN puts rutile above anatase, and hcp Co above bcc.", "Without spin–orbit coupling, the gap in r²SCAN of a compound of Pb, Bi or Po can be far wider than the real one, as it is in PbTe and Bi₂Te₃.", "With spin–orbit coupling a gap in r²SCAN is usually too narrow, so it needn't be nearer the real one than the gap without."], "caution": "Some of these results are doubtful; see the notes after them.", "structure": {"cell": {"a": 6.701}, "sites": [["Li", "4a", 0, 0, 0], ["Li", "8c", 0.25, 0.25, 0.25], ["Bi", "4b", 0.5, 0.5, 0.5]], "relaxed_in": "r²SCAN", "starting_structure": "a calculated one from the Materials Project"}, "values": {"conductivity_W_per_m_K": null}, "ground_state": {"method": "r²SCAN", "program": "dft", "energy_above_hull_meV_per_atom": 7, "magnetic_order": "none"}, "notes_on_the_results": {"notes": ["The conductivity isn't settled, since in displacements as large as thermal motion's at 600 K the cubic forces are 33.7% of the harmonic ones, and we trust force constants of the lattice at rest only up to 30%. The fitted force constants give no imaginary phonon.", "Its phonons' widths are on average 34.0% of their frequencies, counting none as over 100%, where we trust this perturbation theory only up to 8%. Without four-phonon scattering, whose calculated rates are unsure once they are so high, the mean width would be 11.6%. The solution itself came to 0.90 W/(m K), as a mean over directions. That and the figures below may be far off, and count as no values. In our tests, crystals that were too anharmonic mostly came out at 0.4 to 0.9 times their measured conductivities, but CuI at 4 times. The force constants were fitted to the forces in 72 randomly displaced supercells, with Born charges found by perturbation theory with r²SCAN.", "The heat capacity is 2.14 MJ/(m³ K). In displacements as large as classical thermal motion's, the cubic forces are 34% of the harmonic ones. The strongest bonds set that figure, which says little of a loosely held atom. Over all the modes, most of which carry little heat, the phonons' widths are on average 34.0% of their frequencies, and would be 11.6% without four-phonon scattering. Four-phonon collisions make 43% of the scattering of those that carry the heat.", "Half of the heat is carried by phonons below 35 cm⁻¹, and nine tenths below 170, in a spectrum that reaches 399 and whose widest gap runs from 234 to 283. Half is carried by free paths of over 9.7 nm, in modes that hold 0.47% of the heat capacity. Half is carried by phonons that are faster than 2.4 km/s, and half by those that live longer than 3.2 ps. These medians follow whichever modes still carry the heat, so more scattering can raise them.", "By frequency, in steps of 50 cm⁻¹ from zero, the shares of the heat are 74, 15, 1, 2, 1, 1 and 4%, with 3% above 350. By branch, counted from the lowest at each wavevector, the first 6 carry 30, 25, 34, 0, 1 and 3%, and the other 6 together 8%.", "These are the 8 modes with the largest shares of the heat on this mesh of 3,375 wavevectors, each with its number of equivalent wavevectors, its frequency, speed and lifetime, and their joint share: branch 3 at q = (1/15, 1/15, 1/15), ×8, 24 cm⁻¹, 3.9 km/s, 14 ps, 10.3%; branch 3 at q = (2/15, 0, 0), ×6, 19 cm⁻¹, 2.7 km/s, 18 ps, 4.5%; branch 1 at q = (1/5, 1/15, 1/15), ×24, 21 cm⁻¹, 2.4 km/s, 7.7 ps, 4.2%; branch 1 at q = (2/15, 0, 0), ×6, 19 cm⁻¹, 2.7 km/s, 16 ps, 4.0%; branch 2 at q = (2/15, 0, 0), ×6, 19 cm⁻¹, 2.7 km/s, 16 ps, 4.0%; branch 3 at q = (1/5, 1/15, 1/15), ×24, 39 cm⁻¹, 3.3 km/s, 3.2 ps, 3.5%; branch 2 at q = (1/5, 1/15, 1/15), ×24, 28 cm⁻¹, 2.5 km/s, 5.8 ps, 3.5%; branch 3 at q = (2/15, 2/15, 0), ×12, 35 cm⁻¹, 3.3 km/s, 4.9 ps, 2.9%. The modes nearest Γ also stand for the longer waves that the mesh misses, so their shares, and those of the lowest frequencies, depend on the mesh. The four-phonon rates are sampled at random, so the lifetime and share of a mode that is scattered mostly that way can be far off.", "It would be 86% higher without four-phonon scattering, the same with one isotope of each element, and the same by relaxation times, which treat every collision as resisting the flow. The rise without four-phonon scattering is more than those collisions' share suggests, partly since it rests on modes with little other scattering, which are sampled coarsely. Tunnelling between modes gives 44% of it, or 0.39 W/(m K), which is left out of the shares of the heat above. Our own correction for the longest sound waves, which phono3py's mesh samples poorly, gives 8% of the conductivity. In grains of 100 nm, whose walls scatter every phonon, it is 0.82 W/(m K), or 91% as much. Of the heat in those grains, tunnelling aside, half is carried below 36 cm⁻¹ and nine tenths below 206, and the lowest three branches carry 87%. Tunnelling isn't calculated again for the mean values without four-phonon scattering, with one isotope of each element and in grains, but is held at 0.39 W/(m K).", "By the fitted force constants, the lowest optical mode at Γ is 151 cm⁻¹, with 93% of its kinetic energy on Li (76% on Li1 and 17% on Li2); and the lowest mode of the waves that double the cell, at X, is 38 cm⁻¹, moving the atoms mostly across the wavevector, with 83% of its kinetic energy on Bi and 17% on Li (11% on Li1). Under 40 cm⁻¹ the fit can be off by tens of cm⁻¹, and can hide a weak instability.", "At 600 K its phonons are strongly damped. Heat then also shifts their frequencies, which is left out, and can change the value by a third or more.", "A separate calculation of its harmonic spectrum, by frozen waves, found no imaginary mode at its own wavevectors.", "The remaining notes are on the crystal's structure and ground state.", "The crystal lies 7 meV per atom above another structure of this formula, one from the Materials Project in space group P6_3/mmc."]}, "run_times": {"this_property": ["Drawing of randomly displaced supercells: 1 s on 4 vCPUs (AMD EPYC).", "r²SCAN single point, 68 runs: from 5 s (16 atoms, 16 k-points) to 18 s (28 atoms, 16 k-points) on 4 vCPUs (AMD EPYC), summing to 13 min.", "r²SCAN single point, 8 runs (32 atoms): from 6 s (16 k-points) to 13 s (36 k-points) on 16 vCPUs (AMD EPYC), summing to 71 s.", "r²SCAN DFPT permittivity and Born charges with their ground state (4 atoms, 6×6×6 k-mesh, 8×8×8 k-mesh for the density and further k-points of its own for the field's response): 15 s on 4 vCPUs (AMD EPYC).", "phono3py and FourPhonon, phonon Boltzmann transport with three-phonon scattering and randomly sampled four-phonon processes, after a fit of force constants to given forces (4 atoms, 3,375 three-phonon q-points): 1.7 min on 16 vCPUs (AMD EPYC).", "Together these used 99 vCPU-minutes."]}}